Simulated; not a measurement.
{"formula": "BaVO3", "space_group": "Cm", "property": "effective masses", "method": {"name": "r²SCAN+U without spin–orbit coupling or phonons, as the bare bands' conductivity masses, averaged over each edge's carriers at 300 K", "program": "The DFT code and BoltzTraP2 26.3.1", "known_error": "We have no test on magnets, whose masses depend strongly on the functional and the U."}, "notes": ["A carrier's mass is the harmonic mean over directions.", "The distance to the next band is the least at one k-point, among the states within 0.1 eV of the edge.", "A density-of-states mass is that of one band with both spins which would hold as many carriers.", "The moments are held in their order, which a real crystal may have lost at 300 K. Another order, even of nearly the same energy, can halve or double a heavy mass.", "These masses can depend strongly on the U, and with the same U two codes differed by a quarter in one of our tests. Real carriers in such a crystal may hop as small polarons, which are left out.", "Coordinates of k are in the reciprocal axes of the conventional cell.", "The remaining notes are on the crystal's structure and ground state.", "In our tests on oxides, the gap in r²SCAN with a U missed measured ones by 0.5 eV on average, and was about as often too wide as too narrow.", "r²SCAN+U can choose the wrong magnetic order, or give one to a crystal that really has none.", "With a U, an order of the d orbitals can distort a crystal far more than it really does."], "caution": "Some of these results are doubtful; see the notes after them.", "values": {"electron_mass_mₑ": 1.4, "electron_masses_by_direction_mₑ": {"at 4° from the normal to the ab plane": 0.63, "along b": 3.4, "at 4° from a": 4.3}, "electron_density_of_states_mass_mₑ": 1.1, "effective_density_of_conduction_states_at_300_K_per_cm3": 2.9e+19, "conduction_bottom_at": "zone-boundary point k = (0, 0, 0.5)", "distance_to_the_next_conduction_band_of_its_spin_eV": 0.19, "distance_to_the_conduction_bottom_of_the_other_spin_eV": 0.11, "hole_mass_mₑ": 2.6, "hole_masses_by_direction_mₑ": {"at 3° from a": 1.4, "along b": 3.8, "at 3° from the normal to the ab plane": 6.7}, "hole_density_of_states_mass_mₑ": 5.0, "effective_density_of_valence_states_at_300_K_per_cm3": 2.8e+20, "valence_top_at": "zone-boundary point k = (1, 0, 0)", "distance_to_the_next_valence_band_of_its_spin_eV": 0.0, "distance_to_the_valence_top_of_the_other_spin_eV": 1.75}, "structure": {"cell": {"a": 9.946, "b": 5.745, "c": 7.747, "beta": 115.17}, "sites": [["Ba", "2a", 0, 0, 0], ["Ba", "2a", 0.2133, 0, 0.6454], ["Ba", "2a", 0.4271, 0, 0.2855], ["V", "2a", 0.592, 0, 0.7789], ["V", "2a", 0.7177, 0, 0.1478], ["V", "2a", 0.8348, 0, 0.5066], ["O", "2a", 0.5109, 0, 0.9747], ["O", "2a", 0.708, 0, 0.6518], ["O", "2a", 0.9195, 0, 0.3087], ["O", "4b", 0.1935, 0.2779, 0.3125], ["O", "4b", 0.232, 0.2756, 0.9778], ["O", "4b", 0.4596, 0.2487, 0.6441]], "relaxed_in": "r²SCAN+U (U = 1 eV on V)", "starting_structure": "a guess, made by putting other elements into another crystal's structure, and relaxing or resizing it with learned potentials"}, "ground_state": {"method": "r²SCAN+U", "program": "dft", "energy_above_hull_meV_per_atom": 67, "magnetic_order": "ferromagnetic"}, "notes_on_the_results": {"notes": ["HSE06 puts the valence top at zone-boundary point k = (1, 0, −0.5), so the holes' masses may differ from these.", "The gap of these bands, 0.38 eV, is well under HSE06's, 1.05, but HSE06 can overstate the gaps of such compounds, so either may be the nearer.", "The real crystal may be a metal, without these band edges.", "The remaining notes are on the crystal's structure and ground state.", "The crystal's relaxation began in space group R-3m with 15 atoms in the primitive cell, and didn't keep that symmetry.", "The lowest calculated mixture of competing phases rests on the fitted energy of V, with which that metal's compounds are usually off by 0.1 eV for each of its atoms, and seldom by over 0.3. Alloys and other metal-rich compounds of V are left out in r²SCAN+U, and one of them might lower the mixture."]}, "run_times": {"this_property": ["r²SCAN+U single point with band energies, 5 runs (15 atoms, 192 k-points, spin-polarised): from 34 s (bands at 72 k-points) to 80 s (bands at 320 k-points) on 16 vCPUs (AMD EPYC), summing to 4.8 min.", "BoltzTraP2, band interpolation and Boltzmann transport (15 atoms, 7 bands, 587 irreducible k-points): 10 s on 4 vCPUs (AMD EPYC).", "Together these used 77 vCPU-minutes."]}}